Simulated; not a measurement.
{"formula": "YbWN3", "space_group": "C2/c", "property": "refractive index and optical absorption", "method": {"name": "r²SCAN by independent particles, moved to HSE06's gap, without excitons, local fields, phonons or spin–orbit coupling", "program": "dft", "known_error": "We have no test on compounds of ytterbium, and in our tests on 54 other crystals with direct gaps over 1.2 eV, it missed the refractive index measured below the gap by 3% on average."}, "notes": ["Spin–orbit coupling, which is left out, splits a partly filled f shell, and may change the gap and this spectrum markedly.", "The onsets share the error of HSE06's gap. We have no test on such magnets, and in our tests on 44 magnetic insulators of 3d metals HSE06 missed the measured gap by 0.7 eV on average.", "The remaining notes are on the crystal's structure and ground state.", "r²SCAN binds trivalent Yb too weakly, by about 0.6 eV for each Yb atom beyond its usual error, and divalent YbCl₂ by 0.4, in our tests against measurement. It also puts Yb's filled 4f levels too high, which narrows the gap of a compound of divalent Yb or closes it.", "Beside the open 4f shell of trivalent Ce, Eu or Yb, the gap in r²SCAN usually opens at the 4f levels, and was 4 to 8 times too narrow in our tests on five oxides.", "r²SCAN can choose the wrong magnetic order, or give one to a crystal that really has none."], "caution": "Some of these results are doubtful; see the notes after them.", "structure": {"cell": {"a": 11.008, "b": 9.525, "c": 6.195, "beta": 112.51}, "sites": [["Yb", "4e", 0, 0.0893, 0.25], ["Yb", "4e", 0, 0.7179, 0.25], ["W", "8f", 0.2078, 0.4108, 0.222], ["N", "8f", 0.1103, 0.1056, 0.6549], ["N", "8f", 0.1296, 0.243, 0.1621], ["N", "8f", 0.1427, 0.4837, 0.9187]], "relaxed_in": "r²SCAN", "starting_structure": "a guess, made by putting other elements into another crystal's structure, and relaxing or resizing it with learned potentials"}, "values": {"refractive_index_at_long_wavelengths": 2.48, "electronic_permittivity": 6.15, "refractive_index_at_589_nm": 2.64, "refractive_index_at_589_nm_by_polarisation": {"at 17° from a": 2.6, "at 13° from b": 2.61, "at 34° from c": 2.71}, "birefringence_at_long_wavelengths": 0.087, "birefringence_at_589_nm": 0.106, "abbe_number": 8.9, "onset_of_direct_absorption_at_1_per_μm_eV": 2.92, "onset_above_band_gap_eV": 0.08, "onset_of_direct_absorption_at_10_per_μm_eV": 3.02, "direct_absorption_at_589_nm_per_μm": 0, "efficiency_of_an_ideal_solar_cell_0.5_μm_thick_by_direct_absorption_percent": 5.4}, "ground_state": {"method": "r²SCAN", "program": "dft", "energy_above_hull_meV_per_atom": 14, "magnetic_order": "antiferromagnetic"}, "notes_on_the_results": {"notes": ["The shift to HSE06's gap, of 2.49 eV, is probably set by d or f levels. It would then be false for the other transitions, and this spectrum far from the real one.", "Every transition is moved up by 2.49 eV, which makes the least direct gap 2.90 eV, as in HSE06. The band gap in HSE06 is 2.84 eV, and without phonons nothing is absorbed between the two.", "The transition across r²SCAN's least direct gap is forbidden or nearly so: its Kane energy 2|p|²/m is under 0.01 eV. The first transition at that point whose mean Kane energy is 1 eV or more lies 2.70 eV higher.", "The polarisations' onsets lie close together: their spread, from where one reaches 1 per μm to where all do, is 0.06 eV.", "Up to 10 eV, the mean ε₂, smoothed by 0.1 eV, has peaks of 5.6 at 3.2 eV and 7.5 at 6.9 eV.", "Sunlight (AM1.5G) offers 2.8 mA/cm² above the band gap of 2.84 eV, of which a film 500 nm thick on a mirror, with no reflection at its front, absorbs 2.3 by direct transitions. With only the radiative loss of a perfect absorber with that gap, a film's efficiency would be 5.4%. That is as uncertain as the absorption near the edge.", "The shift exceeds the gap that it corrects, so the strength of the absorption near the edge is uncertain. Where that absorption is strong, the index is uncertain too, even at long wavelengths. In a magnet one shift for all transitions is crude, and those within an ion's own shell, which colour many such crystals, are missing. If p, d or f levels of W form a band edge, spin–orbit coupling mixes them, which can brighten a weak or forbidden transition, though not one that parity forbids. r²SCAN misplaces the f levels of Yb, so the transitions from or to them are unreliable.", "The remaining notes are on the crystal's structure and ground state.", "The crystal lies 14 meV per atom above another structure of this formula, one built by analogy with a form of LuWN₃, in space group P2_1/m.", "The ground state's band edges weren't searched for again with spin–orbit coupling, so its gap with that may be too wide."]}, "run_times": {"this_property": ["HSE06 single point with band energies (40 atoms, 12 k-points, bands at 9 k-points, spin-polarised): 51 min on 32 vCPUs (Intel Xeon).", "r²SCAN single point with independent-particle optics, with its SCF unconverged, 4 runs (40 atoms, 72 k-points, spin-polarised): from 6.7 min (1 k-point for the optics, 126 empty bands) to 33 min (205 empty bands) on 16 vCPUs, summing to 74 min.", "r²SCAN single point with independent-particle optics, 2 runs (40 atoms, 72 k-points, spin-polarised): 80 min (1 k-point for the optics, 126 empty bands) and 4.5 h (205 empty bands, k·p interpolation between the k-points) on 32 vCPUs (Intel Xeon).", "Together these used 232 vCPU-hours."]}}